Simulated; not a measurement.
{"material": "amorphous Nd₀.₇Al₀.₃O₁.₀₉N₀.₂₇ on InGaSb₂", "family": "amorphous insulators on silicon, germanium and other cubic channels", "design": {"channel": "InGaSb2", "host": "Nd", "guest": "Al", "share": 0.3, "nitrogen": 0.2}, "what": "one periodic stack of amorphous Nd₀.₇Al₀.₃O₁.₀₉N₀.₂₇ and InGaSb₂(001), with two interfaces", "formula": "Al21Ga24In24Nd49N22O84Sb40", "method": "A stack is periodic, with two abrupt interfaces on InGaSb₂(001), and has no native oxide, interlayer, hydrogen or fixed charge. Both of the channel's faces end in Ga and In. The insulator has just enough extra anions to take the electrons of the faces' cut bonds. The channel is an unstrained, ordered cell of eight atoms, and not a random alloy. The insulator was melted and quenched between the faces by the learned potential PET-MAD, with every mass set to 25 u, under restraints that keep the channel whole, its back bonds free of anions, the anions apart and the film unpolarised. Then r²SCAN relaxed it for up to about eight steps at one k-point, with the channel's inner planes held, and lined up the two sides by the potentials at their atoms. The insulator's edges are medians over 6 cells of the glass alone, which PET-MAD quenched and r²SCAN relaxed. They are from PBE0 with 1/ε∞ of exact exchange, in one snapshot of PET-MAD's zero-point and 300 K vibrations. The channel's edges are HSE06's at r²SCAN's lattice, with the valence edge raised as spin–orbit coupling raises r²SCAN's. The code is our DFT code, but for the channel's lattice and spin–orbit shift and the glass's ε∞, which are VASP's.", "check_against_measurements": {"summary": "This method failed its check, against internal photoemission from one group on 12 channels and photoemission from seven groups on silicon. Between channels, a change in the insulator's conduction edge over the channel's valence edge was 0.68 eV off (root mean square), where 0.5 was allowed and predicting no change gives 0.70. A change of insulator was 0.69 eV off for electrons, against 0.64, and 0.87 for holes, against 0.92. Without silica, both were about twice as far off as predicting no change. Against internal photoemission, the conduction edges of insulators other than silica lay 0.5 eV too low on silicon, on average, and 0.5 eV too high on germanium. Barriers for holes were 0.7 eV too high on average, and Al₂O₃'s and HfO₂'s on silicon 0.9 to 2.3 eV too high. Nine of the alloy channels weren't compared, SiGe among them. The channel's gap, which the barrier for electrons subtracts, is unchecked, as are the density, the permittivity and the bonds.", "properties": {}}, "known_limit": "Where our DFT code holds a lanthanide's 4f shell in the core, it uses pslibrary's PAW files with an added f projector. That projector was set by agreement with VASP, so a repeat in VASP isn't wholly independent.", "caveats": ["The potential feels no long-range field, and it sets where the ions near the interface end up, and so the interface's dipole. Melting eight pairs again in r²SCAN moved their mean barriers by up to 0.7 eV, and the standard errors leave that out.", "A stack has a gap if r²SCAN gives it over 0.3 eV at its one k-point. The others are averaged in, and the mean is unsound if they are the majority.", "The learned potential treated Nd as La. DFT has Nd with its 4f shell in the core, so the edges leave out any 4f levels.", "By our own rule, a cell is partly crystallised if its cations' strongest Bragg peak is over half a perfect crystal's. Glassy ones have 0.15 to 0.4 of it, and some lie between.", "The hybrid's gaps of these glasses can miss those of real films by about 2 eV either way. Silica's is 9.9 eV against a measured 8.9 (Afanas'ev and Stesmans, 2000)."], "caution": "Some of these results are doubtful; see the notes after them.", "this_stack": {"electron_barrier_ev": 2.302, "hole_barrier_ev": 1.541, "r2scan_gap_at_one_k_point_ev": 0.183}, "mean_of_all_stacks": {"electron_barrier_ev": 2.361, "hole_barrier_ev": 1.483, "percent_with_a_gap": 70.0}, "partly_crystallised": false, "strongest_bragg_peak_of_the_cations": 0.183, "mean_atom_of_the_channel_faces": {"bonds_to_insulator_anions": 1.938, "bonds_to_insulator_cations": 0.125, "bonds_along_the_face": 0.0, "share_with_under_four_bonds": 0.188}, "largest_force_left_ev_angstrom": 0.597, "quench_ps": 13.8, "structure_from_learned_potential": {"lattice_angstrom": [[12.697, 0.0, 0.0], [0.0, 12.697, 0.0], [0.0, 0.0, 35.807]], "sites_fractional": [["Ga", 0.0105, 0.0305, 0.4471], ["In", 0.214, 0.215, 0.4359], ["Ga", 0.979, 0.4717, 0.4431], ["In", 0.2764, 0.7903, 0.4481], ["Ga", 0.4659, 0.9482, 0.4393], ["In", 0.758, 0.2988, 0.4597], ["Ga", 0.5171, 0.5102, 0.4351], ["In", 0.7142, 0.6938, 0.4467], ["Sb", 0.1083, 0.3694, 0.3948], ["Sb", 0.3943, 0.1216, 0.4024], ["Sb", 0.1067, 0.8739, 0.4047], ["Sb", 0.3822, 0.6403, 0.398], ["Sb", 0.6244, 0.3661, 0.3977], ["Sb", 0.872, 0.1423, 0.406], ["Sb", 0.6244, 0.8627, 0.4021], ["Sb", 0.8839, 0.6221, 0.4009], ["Ga", 0.9866, 0.2398, 0.3536], ["In", 0.2466, 0.9958, 0.358], ["Ga", 0.0022, 0.7498, 0.3561], ["In", 0.2525, 0.5045, 0.3543], ["Ga", 0.503, 0.2482, 0.3542], ["In", 0.7551, 0.0062, 0.3577], ["Ga", 0.5041, 0.7538, 0.3531], ["In", 0.7514, 0.4997, 0.3546], ["Sb", 0.1164, 0.125, 0.3103], ["Sb", 0.3836, 0.375, 0.3103], ["Sb", 0.1164, 0.625, 0.3103], ["Sb", 0.3836, 0.875, 0.3103], ["Sb", 0.6164, 0.125, 0.3103], ["Sb", 0.8836, 0.375, 0.3103], ["Sb", 0.6164, 0.625, 0.3103], ["Sb", 0.8836, 0.875, 0.3103], ["Ga", 0.0, 0.0, 0.266], ["In", 0.25, 0.25, 0.266], ["Ga", 0.0, 0.5, 0.266], ["In", 0.25, 0.75, 0.266], ["Ga", 0.5, 0.0, 0.266], ["In", 0.75, 0.25, 0.266], ["Ga", 0.5, 0.5, 0.266], ["In", 0.75, 0.75, 0.266], ["Sb", 0.1164, 0.375, 0.2216], ["Sb", 0.3836, 0.125, 0.2216], ["Sb", 0.1164, 0.875, 0.2216], ["Sb", 0.3836, 0.625, 0.2216], ["Sb", 0.6164, 0.375, 0.2216], ["Sb", 0.8836, 0.125, 0.2216], ["Sb", 0.6164, 0.875, 0.2216], ["Sb", 0.8836, 0.625, 0.2216], ["Ga", 0.0, 0.25, 0.1773], ["In", 0.25, 0.0, 0.1773], ["Ga", 0.0, 0.75, 0.1773], ["In", 0.25, 0.5, 0.1773], ["Ga", 0.5, 0.25, 0.1773], ["In", 0.75, 0.0, 0.1773], ["Ga", 0.5, 0.75, 0.1773], ["In", 0.75, 0.5, 0.1773], ["Sb", 0.1164, 0.125, 0.133], ["Sb", 0.3836, 0.375, 0.133], ["Sb", 0.1164, 0.625, 0.133], ["Sb", 0.3836, 0.875, 0.133], ["Sb", 0.6164, 0.125, 0.133], ["Sb", 0.8836, 0.375, 0.133], ["Sb", 0.6164, 0.625, 0.133], ["Sb", 0.8836, 0.875, 0.133], ["Ga", 0.0148, 0.9854, 0.0901], ["In", 0.2589, 0.2426, 0.0896], ["Ga", 0.9853, 0.509, 0.0897], ["In", 0.2537, 0.7499, 0.0854], ["Ga", 0.4964, 0.0127, 0.0857], ["In", 0.7502, 0.2512, 0.0885], ["Ga", 0.5005, 0.5047, 0.085], ["In", 0.7557, 0.7438, 0.0875], ["Sb", 0.1207, 0.3843, 0.0557], ["Sb", 0.3717, 0.1222, 0.0371], ["Sb", 0.1317, 0.8839, 0.0407], ["Sb", 0.3955, 0.6375, 0.0358], ["Sb", 0.6244, 0.3763, 0.0413], ["Sb", 0.8913, 0.1137, 0.0504], ["Sb", 0.6395, 0.8941, 0.0441], ["Sb", 0.8644, 0.6088, 0.0404], ["Ga", 0.0506, 0.2164, 0.0208], ["In", 0.3035, 0.9816, 0.9716], ["Ga", 0.0099, 0.7327, 0.0088], ["In", 0.2066, 0.5391, 0.0086], ["Ga", 0.4827, 0.2698, 0.9989], ["In", 0.8122, 0.9681, 0.9961], ["Ga", 0.5214, 0.807, 0.9933], ["In", 0.75, 0.4499, 0.9799], ["O", 0.0671, 0.328, 0.9221], ["Nd", 0.3593, 0.12, 0.8363], ["Nd", 0.7307, 0.6274, 0.6843], ["O", 0.573, 0.6225, 0.6463], ["Al", 0.6215, 0.8606, 0.587], ["O", 0.9188, 0.8317, 0.9794], ["O", 0.773, 0.0183, 0.6676], ["Al", 0.8937, 0.7539, 0.6017], ["Nd", 0.4531, 0.429, 0.8402], ["O", 0.9769, 0.865, 0.6163], ["O", 0.4181, 0.4395, 0.4668], ["Nd", 0.8126, 0.1172, 0.7252], ["Nd", 0.2427, 0.7939, 0.7164], ["Nd", 0.8937, 0.5905, 0.5154], ["O", 0.23, 0.0638, 0.541], ["N", 0.2384, 0.2714, 0.4936], ["O", 0.1444, 0.0463, 0.7541], ["N", 0.9178, 0.5679, 0.7172], ["O", 0.9034, 0.4049, 0.9724], ["Al", 0.894, 0.9108, 0.7953], ["Nd", 0.895, 0.2377, 0.9469], ["O", 0.97, 0.3244, 0.8256], ["Nd", 0.4293, 0.7132, 0.6308], ["O", 0.7959, 0.7422, 0.4947], ["O", 0.1657, 0.1429, 0.8381], ["O", 0.5374, 0.2092, 0.6404], ["Al", 0.4233, 0.262, 0.6611], ["Nd", 0.0198, 0.5167, 0.9385], ["Nd", 0.8001, 0.8954, 0.5297], ["O", 0.4259, 0.8196, 0.6811], ["Nd", 0.8899, 0.6527, 0.7734], ["O", 0.5922, 0.7344, 0.9572], ["O", 0.3394, 0.6077, 0.8411], ["O", 0.9347, 0.4271, 0.5555], ["O", 0.2786, 0.6167, 0.5965], ["Al", 0.1059, 0.2824, 0.6343], ["O", 0.2658, 0.7073, 0.7704], ["Nd", 0.5159, 0.1385, 0.7484], ["O", 0.868, 0.4221, 0.471], ["Nd", 0.0445, 0.7158, 0.865], ["O", 0.83, 0.2084, 0.5067], ["O", 0.4531, 0.2712, 0.7089], ["O", 0.1314, 0.3295, 0.7685], ["Nd", 0.1435, 0.7636, 0.6281], ["O", 0.8982, 0.1972, 0.884], ["O", 0.2701, 0.6775, 0.6687], ["Nd", 0.2457, 0.4893, 0.4678], ["O", 0.729, 0.2963, 0.84], ["O", 0.7783, 0.883, 0.822], ["Nd", 0.7734, 0.3343, 0.5487], ["Al", 0.6592, 0.9336, 0.6736], ["N", 0.6332, 0.3439, 0.5006], ["Nd", 0.1564, 0.0798, 0.6821], ["N", 0.509, 0.7748, 0.5695], ["N", 0.5849, 0.9405, 0.6293], ["Nd", 0.2916, 0.3255, 0.7378], ["O", 0.3268, 0.1615, 0.6533], ["O", 0.7086, 0.6681, 0.7527], ["Nd", 0.0734, 0.0013, 0.5791], ["Nd", 0.5999, 0.103, 0.5921], ["Nd", 0.2163, 0.5432, 0.7868], ["O", 0.7044, 0.8833, 0.8968], ["Al", 0.4189, 0.1969, 0.915], ["O", 0.8958, 0.0527, 0.5643], ["Nd", 0.1386, 0.3021, 0.8654], ["N", 0.7567, 0.7853, 0.5851], ["O", 0.4199, 0.0674, 0.8967], ["O", 0.0314, 0.5638, 0.8149], ["O", 0.5712, 0.8143, 0.8287], ["Nd", 0.6656, 0.3427, 0.658], ["O", 0.056, 0.7652, 0.6935], ["O", 0.9329, 0.0037, 0.4913], ["N", 0.8594, 0.0393, 0.9454], ["O", 0.9763, 0.3316, 0.6439], ["N", 0.5176, 0.2798, 0.8855], ["N", 0.4743, 0.3813, 0.9616], ["O", 0.4594, 0.9152, 0.967], ["Nd", 0.0173, 0.3901, 0.715], ["O", 0.5214, 0.1791, 0.9529], ["Nd", 0.4715, 0.6871, 0.5107], ["Nd", 0.7165, 0.5224, 0.8631], ["Nd", 0.8382, 0.021, 0.8757], ["O", 0.3466, 0.5038, 0.9133], ["N", 0.096, 0.139, 0.6205], ["Nd", 0.098, 0.3599, 0.5381], ["Al", 0.4629, 0.8844, 0.7232], ["N", 0.6, 0.5886, 0.47], ["O", 0.6797, 0.2089, 0.7518], ["Nd", 0.1694, 0.6584, 0.5452], ["O", 0.3326, 0.1649, 0.7701], ["Al", 0.6184, 0.4892, 0.5098], ["O", 0.2818, 0.6748, 0.4924], ["Nd", 0.0417, 0.1794, 0.7838], ["Nd", 0.4095, 0.9916, 0.6531], ["O", 0.7099, 0.3197, 0.9422], ["N", 0.5823, 0.9692, 0.7177], ["O", 0.3902, 0.3861, 0.6419], ["Nd", 0.937, 0.498, 0.6148], ["Nd", 0.6551, 0.614, 0.5863], ["O", 0.2056, 0.8362, 0.5676], ["Al", 0.6892, 0.8157, 0.8532], ["O", 0.3844, 0.4617, 0.7723], ["Nd", 0.5345, 0.5669, 0.7532], ["Nd", 0.3739, 0.7863, 0.8189], ["O", 0.4134, 0.0437, 0.5872], ["O", 0.6659, 0.0992, 0.8756], ["O", 0.5473, 0.5307, 0.8805], ["O", 0.7096, 0.5565, 0.9365], ["Al", 0.8595, 0.3021, 0.8572], ["O", 0.1917, 0.4878, 0.7213], ["O", 0.1557, 0.29, 0.6826], ["O", 0.2239, 0.4009, 0.9704], ["Al", 0.5772, 0.3034, 0.9322], ["Nd", 0.7806, 0.7325, 0.9344], ["O", 0.9091, 0.2692, 0.7484], ["Nd", 0.8871, 0.1573, 0.633], ["N", 0.0868, 0.1718, 0.9744], ["O", 0.973, 0.0639, 0.6884], ["O", 0.6456, 0.9614, 0.5517], ["Al", 0.2821, 0.0315, 0.7629], ["O", 0.6011, 0.4781, 0.8017], ["Nd", 0.1257, 0.9498, 0.8303], ["Nd", 0.5738, 0.0011, 0.9212], ["Nd", 0.6632, 0.8414, 0.7644], ["Al", 0.1692, 0.1411, 0.5049], ["Nd", 0.9024, 0.8864, 0.6825], ["Al", 0.168, 0.2757, 0.9519], ["O", 0.2139, 0.9209, 0.6502], ["Nd", 0.3558, 0.9229, 0.5442], ["O", 0.0496, 0.171, 0.5301], ["Nd", 0.0325, 0.9655, 0.95], ["Nd", 0.2921, 0.1891, 0.5877], ["O", 0.4211, 0.2812, 0.5538], ["O", 0.2593, 0.4216, 0.8458], ["O", 0.7551, 0.4891, 0.628], ["O", 0.1983, 0.7987, 0.8503], ["Al", 0.6144, 0.2116, 0.8529], ["N", 0.3451, 0.9716, 0.7228], ["O", 0.7366, 0.5196, 0.5364], ["N", 0.3982, 0.878, 0.4771], ["O", 0.9345, 0.6638, 0.9136], ["N", 0.9791, 0.6658, 0.5713], ["O", 0.6503, 0.4659, 0.7169], ["O", 0.9428, 0.0311, 0.8125], ["O", 0.0156, 0.9255, 0.889], ["O", 0.7919, 0.245, 0.6797], ["O", 0.9847, 0.8084, 0.8044], ["Nd", 0.4519, 0.2792, 0.4925], ["N", 0.5184, 0.5357, 0.5453], ["Al", 0.9467, 0.4632, 0.8286], ["O", 0.7264, 0.8144, 0.688], ["O", 0.2373, 0.4884, 0.531], ["O", 0.5285, 0.1857, 0.8142], ["Al", 0.9896, 0.6451, 0.6833], ["Nd", 0.7353, 0.3707, 0.7681], ["O", 0.7357, 0.2354, 0.602], ["Al", 0.9234, 0.1165, 0.5207], ["N", 0.1804, 0.3573, 0.5987], ["O", 0.0606, 0.5244, 0.4843], ["O", 0.8328, 0.4995, 0.8039], ["N", 0.1406, 0.0832, 0.4597], ["Nd", 0.5188, 0.5713, 0.94], ["Nd", 0.2361, 0.4964, 0.6579], ["O", 0.8907, 0.6874, 0.6483], ["N", 0.0922, 0.6319, 0.9835], ["O", 0.8475, 0.9148, 0.7491], ["Nd", 0.3721, 0.4521, 0.5757], ["Al", 0.3384, 0.3893, 0.9411], ["O", 0.1367, 0.5672, 0.8876], ["N", 0.2894, 0.26, 0.9208], ["O", 0.4856, 0.7791, 0.7553], ["O", 0.0708, 0.5719, 0.6528], ["N", 0.3095, 0.9665, 0.8085], ["O", 0.747, 0.6954, 0.8663], ["Al", 0.2657, 0.54, 0.8755], ["O", 0.8873, 0.4355, 0.8739]]}, "structure_after_r2scan": {"lattice_angstrom": [[12.697, 0.0, 0.0], [0.0, 12.697, 0.0], [0.0, 0.0, 35.807]], "sites_fractional": [["Ga", 0.0028, 0.03, 0.4477], ["In", 0.2088, 0.2137, 0.4356], ["Ga", 0.9737, 0.4823, 0.4452], ["In", 0.2742, 0.7782, 0.4487], ["Ga", 0.4582, 0.9429, 0.4412], ["In", 0.7522, 0.3049, 0.4626], ["Ga", 0.5097, 0.513, 0.4379], ["In", 0.7085, 0.6927, 0.4504], ["Sb", 0.1019, 0.3725, 0.3964], ["Sb", 0.3921, 0.1212, 0.4034], ["Sb", 0.1046, 0.8713, 0.4064], ["Sb", 0.3801, 0.6366, 0.3976], ["Sb", 0.6189, 0.3695, 0.3995], ["Sb", 0.8679, 0.1448, 0.406], ["Sb", 0.6189, 0.8595, 0.4036], ["Sb", 0.8773, 0.6265, 0.4014], ["Ga", 0.9854, 0.24, 0.3541], ["In", 0.2441, 0.993, 0.359], ["Ga", 0.0011, 0.7493, 0.3566], ["In", 0.2485, 0.5008, 0.3552], ["Ga", 0.5019, 0.2476, 0.3551], ["In", 0.7522, 0.0039, 0.3591], ["Ga", 0.5019, 0.7518, 0.3535], ["In", 0.7503, 0.4982, 0.3555], ["Sb", 0.1164, 0.125, 0.3103], ["Sb", 0.3836, 0.375, 0.3103], ["Sb", 0.1164, 0.625, 0.3103], ["Sb", 0.3836, 0.875, 0.3103], ["Sb", 0.6164, 0.125, 0.3103], ["Sb", 0.8836, 0.375, 0.3103], ["Sb", 0.6164, 0.625, 0.3103], ["Sb", 0.8836, 0.875, 0.3103], ["Ga", 0.0, 0.0, 0.266], ["In", 0.25, 0.25, 0.266], ["Ga", 0.0, 0.5, 0.266], ["In", 0.25, 0.75, 0.266], ["Ga", 0.5, 0.0, 0.266], ["In", 0.75, 0.25, 0.266], ["Ga", 0.5, 0.5, 0.266], ["In", 0.75, 0.75, 0.266], ["Sb", 0.1164, 0.375, 0.2216], ["Sb", 0.3836, 0.125, 0.2216], ["Sb", 0.1164, 0.875, 0.2216], ["Sb", 0.3836, 0.625, 0.2216], ["Sb", 0.6164, 0.375, 0.2216], ["Sb", 0.8836, 0.125, 0.2216], ["Sb", 0.6164, 0.875, 0.2216], ["Sb", 0.8836, 0.625, 0.2216], ["Ga", 0.0, 0.25, 0.1773], ["In", 0.25, 0.0, 0.1773], ["Ga", 0.0, 0.75, 0.1773], ["In", 0.25, 0.5, 0.1773], ["Ga", 0.5, 0.25, 0.1773], ["In", 0.75, 0.0, 0.1773], ["Ga", 0.5, 0.75, 0.1773], ["In", 0.75, 0.5, 0.1773], ["Sb", 0.1164, 0.125, 0.133], ["Sb", 0.3836, 0.375, 0.133], ["Sb", 0.1164, 0.625, 0.133], ["Sb", 0.3836, 0.875, 0.133], ["Sb", 0.6164, 0.125, 0.133], ["Sb", 0.8836, 0.375, 0.133], ["Sb", 0.6164, 0.625, 0.133], ["Sb", 0.8836, 0.875, 0.133], ["Ga", 0.0103, 0.9921, 0.0884], ["In", 0.2525, 0.2487, 0.0889], ["Ga", 0.9866, 0.5078, 0.0894], ["In", 0.2545, 0.7484, 0.0848], ["Ga", 0.5023, 0.0058, 0.0858], ["In", 0.7484, 0.2525, 0.0871], ["Ga", 0.4985, 0.5067, 0.0836], ["In", 0.7542, 0.7453, 0.0867], ["Sb", 0.1118, 0.3803, 0.051], ["Sb", 0.3819, 0.1337, 0.0375], ["Sb", 0.1167, 0.8685, 0.0374], ["Sb", 0.384, 0.6322, 0.0326], ["Sb", 0.6217, 0.3785, 0.038], ["Sb", 0.8817, 0.1098, 0.0469], ["Sb", 0.6278, 0.8838, 0.0403], ["Sb", 0.8604, 0.6046, 0.0403], ["Ga", 0.0388, 0.2119, 0.0159], ["In", 0.2967, 0.9713, 0.99], ["Ga", 0.9923, 0.7231, 0.9991], ["In", 0.1914, 0.5349, 0.002], ["Ga", 0.481, 0.2743, 0.9933], ["In", 0.7919, 0.9665, 0.992], ["Ga", 0.5006, 0.7909, 0.991], ["In", 0.7353, 0.4408, 0.9721], ["O", 0.0516, 0.3234, 0.917], ["Nd", 0.344, 0.1047, 0.8295], ["Nd", 0.719, 0.6248, 0.684], ["O", 0.5639, 0.6218, 0.6473], ["Al", 0.6075, 0.8613, 0.5866], ["O", 0.902, 0.8242, 0.9728], ["O", 0.7588, 0.0129, 0.667], ["Al", 0.881, 0.7523, 0.6018], ["Nd", 0.4372, 0.4261, 0.8353], ["O", 0.9641, 0.8627, 0.6154], ["O", 0.4111, 0.4372, 0.4675], ["Nd", 0.8037, 0.1122, 0.7221], ["Nd", 0.2302, 0.7837, 0.7136], ["Nd", 0.8834, 0.5878, 0.5189], ["O", 0.2155, 0.0604, 0.5409], ["N", 0.2279, 0.2745, 0.4932], ["O", 0.1247, 0.0578, 0.7495], ["N", 0.9121, 0.5659, 0.7158], ["O", 0.8896, 0.402, 0.9662], ["Al", 0.871, 0.9074, 0.7924], ["Nd", 0.8885, 0.2339, 0.9409], ["O", 0.9605, 0.3201, 0.8261], ["Nd", 0.4159, 0.7027, 0.6294], ["O", 0.7961, 0.7408, 0.4964], ["O", 0.1527, 0.1364, 0.8358], ["O", 0.5344, 0.2258, 0.6388], ["Al", 0.4147, 0.2684, 0.6583], ["Nd", 0.9996, 0.5127, 0.9303], ["Nd", 0.7952, 0.8943, 0.533], ["O", 0.4078, 0.8215, 0.6755], ["Nd", 0.8718, 0.6444, 0.7713], ["O", 0.5719, 0.7281, 0.9528], ["O", 0.3212, 0.6043, 0.8365], ["O", 0.9254, 0.4218, 0.5587], ["O", 0.2651, 0.6146, 0.5946], ["Al", 0.0955, 0.2789, 0.6361], ["O", 0.2399, 0.6971, 0.7668], ["Nd", 0.5009, 0.1363, 0.7433], ["O", 0.8612, 0.4296, 0.4715], ["Nd", 0.0299, 0.7061, 0.8577], ["O", 0.8237, 0.2114, 0.5088], ["O", 0.4336, 0.2702, 0.7067], ["O", 0.1211, 0.3314, 0.7714], ["Nd", 0.1302, 0.7592, 0.6247], ["O", 0.8759, 0.1892, 0.8804], ["O", 0.2585, 0.6727, 0.6658], ["Nd", 0.2347, 0.4683, 0.4723], ["O", 0.7151, 0.2839, 0.8333], ["O", 0.7521, 0.8866, 0.8182], ["Nd", 0.7653, 0.3316, 0.5515], ["Al", 0.6417, 0.9322, 0.6728], ["N", 0.6257, 0.3446, 0.5028], ["Nd", 0.1386, 0.0718, 0.6798], ["N", 0.4884, 0.7799, 0.5708], ["N", 0.5717, 0.9469, 0.628], ["Nd", 0.2727, 0.3138, 0.7342], ["O", 0.3235, 0.1628, 0.6484], ["O", 0.6892, 0.6634, 0.7503], ["Nd", 0.0714, 0.9951, 0.5815], ["Nd", 0.5848, 0.1024, 0.5928], ["Nd", 0.2027, 0.5288, 0.7832], ["O", 0.683, 0.8792, 0.8933], ["Al", 0.4033, 0.1929, 0.9078], ["O", 0.8924, 0.0448, 0.5643], ["Nd", 0.1319, 0.2973, 0.8608], ["N", 0.7426, 0.7807, 0.5853], ["O", 0.4053, 0.0623, 0.8906], ["O", 0.0146, 0.5606, 0.812], ["O", 0.5477, 0.8116, 0.8233], ["Nd", 0.6723, 0.3308, 0.6599], ["O", 0.048, 0.7698, 0.6913], ["O", 0.9227, 0.0043, 0.4911], ["N", 0.8442, 0.0375, 0.9421], ["O", 0.9851, 0.3581, 0.6492], ["N", 0.5017, 0.2763, 0.8783], ["N", 0.4657, 0.3794, 0.955], ["O", 0.4335, 0.9051, 0.9673], ["Nd", 0.0035, 0.3848, 0.7145], ["O", 0.5062, 0.1751, 0.9463], ["Nd", 0.4572, 0.6793, 0.5147], ["Nd", 0.6995, 0.5199, 0.856], ["Nd", 0.8184, 0.0162, 0.8721], ["O", 0.3315, 0.5045, 0.91], ["N", 0.0724, 0.1411, 0.6197], ["Nd", 0.0868, 0.3552, 0.5433], ["Al", 0.439, 0.8867, 0.7184], ["N", 0.5915, 0.5896, 0.4738], ["O", 0.6619, 0.2102, 0.739], ["Nd", 0.1571, 0.6496, 0.5427], ["O", 0.3199, 0.1571, 0.7662], ["Al", 0.6099, 0.4888, 0.5133], ["O", 0.276, 0.6626, 0.4924], ["Nd", 0.0275, 0.1803, 0.7829], ["Nd", 0.3865, 0.9864, 0.6471], ["O", 0.6976, 0.3092, 0.9364], ["N", 0.5607, 0.9677, 0.7161], ["O", 0.374, 0.395, 0.642], ["Nd", 0.9244, 0.5021, 0.6162], ["Nd", 0.6452, 0.6098, 0.5891], ["O", 0.1909, 0.8249, 0.5633], ["Al", 0.6647, 0.8153, 0.8486], ["O", 0.3705, 0.453, 0.7691], ["Nd", 0.526, 0.5469, 0.7494], ["Nd", 0.3484, 0.7796, 0.8117], ["O", 0.4045, 0.0439, 0.5831], ["O", 0.6473, 0.0939, 0.874], ["O", 0.532, 0.5268, 0.8744], ["O", 0.6932, 0.5507, 0.9304], ["Al", 0.8422, 0.2961, 0.8539], ["O", 0.1756, 0.4754, 0.7177], ["O", 0.1438, 0.2661, 0.6853], ["O", 0.2134, 0.3942, 0.966], ["Al", 0.5651, 0.2966, 0.9247], ["Nd", 0.7604, 0.7257, 0.9258], ["O", 0.8931, 0.2637, 0.7495], ["Nd", 0.8761, 0.1308, 0.6306], ["N", 0.0757, 0.1662, 0.9693], ["O", 0.9589, 0.0457, 0.6854], ["O", 0.641, 0.9617, 0.5517], ["Al", 0.2601, 0.0288, 0.7574], ["O", 0.5897, 0.4657, 0.799], ["Nd", 0.104, 0.9487, 0.8276], ["Nd", 0.5526, 0.998, 0.9174], ["Nd", 0.6372, 0.8365, 0.7607], ["Al", 0.1589, 0.1418, 0.505], ["Nd", 0.8833, 0.8782, 0.6822], ["Al", 0.155, 0.2726, 0.9463], ["O", 0.1979, 0.9336, 0.636], ["Nd", 0.3398, 0.9161, 0.5441], ["O", 0.0405, 0.1755, 0.5292], ["Nd", 0.0076, 0.9615, 0.9445], ["Nd", 0.2789, 0.1832, 0.5864], ["O", 0.4056, 0.2805, 0.5555], ["O", 0.2488, 0.4176, 0.8422], ["O", 0.7444, 0.4861, 0.6288], ["O", 0.1767, 0.7979, 0.8477], ["Al", 0.5981, 0.201, 0.8474], ["N", 0.3145, 0.9675, 0.7156], ["O", 0.7281, 0.5165, 0.5399], ["N", 0.3888, 0.8733, 0.4788], ["O", 0.9159, 0.6572, 0.9066], ["N", 0.9701, 0.6643, 0.5721], ["O", 0.6468, 0.4553, 0.7153], ["O", 0.9262, 0.0262, 0.8092], ["O", 0.9944, 0.9284, 0.8844], ["O", 0.808, 0.2369, 0.6763], ["O", 0.9567, 0.8003, 0.8024], ["Nd", 0.4476, 0.2828, 0.4956], ["N", 0.5085, 0.5325, 0.5489], ["Al", 0.9324, 0.4582, 0.8266], ["O", 0.7058, 0.8108, 0.6871], ["O", 0.2236, 0.4785, 0.5335], ["O", 0.5175, 0.1646, 0.8088], ["Al", 0.9816, 0.6481, 0.6825], ["Nd", 0.7233, 0.3571, 0.7667], ["O", 0.7316, 0.2248, 0.6008], ["Al", 0.9159, 0.1155, 0.5215], ["N", 0.1745, 0.3511, 0.6005], ["O", 0.0512, 0.5334, 0.4873], ["O", 0.8187, 0.4915, 0.8008], ["N", 0.1334, 0.0831, 0.4596], ["Nd", 0.5054, 0.5656, 0.933], ["Nd", 0.2162, 0.4965, 0.6556], ["O", 0.8753, 0.6884, 0.6492], ["N", 0.0784, 0.6256, 0.9751], ["O", 0.8252, 0.9135, 0.7461], ["Nd", 0.3581, 0.447, 0.5775], ["Al", 0.3263, 0.3862, 0.936], ["O", 0.1195, 0.5582, 0.8824], ["N", 0.2754, 0.2586, 0.9148], ["O", 0.4543, 0.7829, 0.7512], ["O", 0.0601, 0.5861, 0.6486], ["N", 0.2845, 0.9576, 0.802], ["O", 0.7229, 0.6935, 0.8611], ["Al", 0.2507, 0.5365, 0.8713], ["O", 0.8626, 0.4308, 0.8708]]}, "definitions": "The barrier for holes is the channel's valence edge less the insulator's, and that for electrons is the insulator's conduction edge less the channel's. By our own rule, the glass's valence edge passes over one filled level for every 20 anions, which in oxides usually puts it 0.2 to 0.7 eV under the highest, and with nitrogen can put it further. Its conduction edge passes over up to as many empty levels that are spread over fewer than ten atoms.", "notes_on_the_results": {"caveats": ["The channel has next to no gap in this calculation, and any that the real one has would lower the barrier for electrons."]}, "run_times": ["r²SCAN and HSE06 on the channel's crystal in our DFT code (8 atoms): 296 s on 16 vCPUs (Intel Xeon).", "melt, quench and vibrations of the glass with PET-MAD, 6 runs (104 atoms): 889 to 1,628 s each on 4 vCPUs (Intel Xeon).", "r²SCAN relaxation of the glass in our DFT code, 6 runs (104 atoms): 188 to 490 s each on 16 vCPUs (AMD EPYC).", "levels of the glass in our DFT code, once with HSE06 and twice with dielectric-dependent PBE0, 6 runs (104 atoms): 251 to 477 s each on 16 vCPUs (AMD EPYC).", "melt and quench of the insulator on the channel with PET-MAD, 10 runs (264 atoms): 1,283 to 1,765 s each on 16 vCPUs (AMD EPYC).", "r²SCAN relaxation of the stack in our DFT code, 10 runs (264 atoms): 580 to 1,126 s each on 16 vCPUs (AMD EPYC, Intel Xeon)."]}